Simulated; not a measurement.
{"formula": "LuBiO3", "space_group": "C2/c", "property": "point defect", "of": {"defect": "Sn on Bi's site"}, "method": {"name": "r²SCAN supercell at one k-point, searched from several starting structures in PBEsol, relaxed in VASP, given its energies by single points in our DFT code, corrected for its size, and set against HSE06's band edges", "program": "VASP 6.6.1 for the supercells' structures, with our DFT code for their energies, our DFT code for the band edges and the permittivity, and pydefect 0.10.1 for the correction", "known_error": "Twenty donors' levels were 0.15 eV from measured ones on average, but the seven deeper than 0.1 eV were 0.4 off and the worst 1.4; formation energies were 0.5 eV off for Schottky and Frenkel pairs, nearly all in halides, and a like calculation of neutral oxygen vacancies was 0.8 eV off. All those tests but the oxygen vacancies' had VASP's energies for the supercells, and not our DFT code's. The cells weren't relaxed again in our DFT code, which would usually change the energies only slightly. A capture's relaxation and emission peak are more sensitive to that."}, "notes": ["Only the nearest neighbours are listed, so longer bonds may be left out. In such a compound of Bi, HSE06's gap may be too wide as well as too narrow, and the levels' depths err with it. The edges' error also passes into the formation energies of charged states, and of those with a shallow or localised carrier.", "The remaining notes are on the crystal's structure and ground state.", "With spin–orbit coupling a gap in r²SCAN is usually too narrow, so it needn't be nearer the real one than the gap without."], "caution": "Some of these results are doubtful; see the notes after them.", "values": {"host_band_gap_eV": 4.1, "stable_charges": [1, -1], "transition_levels": [{"charges": "+1/-1", "above_valence_band_eV": 2.38, "below_conduction_band_eV": 1.72}], "formation_energy_with_fermi_level_at_valence_band_top_eV": {"+1": -0.63, "0": 2.1, "-1": 4.13}, "formation_energy_with_fermi_level_in_mid_gap_eV": 1.42, "growth_for_these_energies": {"favours_the_defect": "most", "chemical_potentials_from_elements_at_0_K_eV": {"Sn": -1.5, "Bi": 0.0}, "in_equilibrium_with": ["the phases into which the crystal would decompose, in its place", "elemental Bi", "solid Bi₂O₃ from the Materials Project", "solid Bi₂Sn₂O₇ from OQMD"]}, "capture_of_a_carrier": {"charge_before": 0, "captures": "electron", "zero_phonon_line_eV": 2.07, "relaxation_energy_eV": 1.26, "mean_phonon_energy_meV": 45, "huang_rhys_factor": 27.8, "classical_barrier_to_nonradiative_capture_eV": 0.13, "emission_peak_if_radiative_eV": 0.81, "emission_width_at_300_K_eV": 0.67}}, "structure": {"cell": {"a": 10.25, "b": 6.096, "c": 10.459, "beta": 108.45}, "sites": [["Lu", "4c", 0.25, 0.25, 0], ["Lu", "4e", 0, 0.2497, 0.25], ["Bi", "8f", 0.1362, 0.1689, 0.6347], ["O", "8f", 0.0774, 0.1713, 0.0792], ["O", "8f", 0.1489, 0.0356, 0.8274], ["O", "8f", 0.1673, 0.4593, 0.368]], "relaxed_in": "r²SCAN", "starting_structure": "a calculated one from the Alexandria database"}, "ground_state": {"method": "r²SCAN", "program": "our DFT code", "energy_above_hull_meV_per_atom": 31, "magnetic_order": "none"}, "notes_on_the_results": {"notes": ["Charges from +1 to −1 were calculated, in a supercell of 60 atoms whose images lie 10.3 Å apart. There, at one mean-value k-point, away from Γ, VASP relaxed ten defect structures with PBEsol, and then, with r²SCAN, the best at each charge that the defect held. A relaxation stops, often at its first step in the second functional, once it is predicted to gain under 4 meV more in the first or 8 meV in the second, and that gain is counted. One that runs out of steps may have up to 50 meV left. The size correction (after Kumagai and Oba) uses a static permittivity of 14 to 41 by axis. Of two sites it is on the one that is lowest at a charge of −1, by 0.00 eV in PBEsol. Its other charges were started only there, and on another site its levels may differ.", "Aligned by the mean electrostatic potential, HSE06's valence-band top lies 0.59 eV below r²SCAN's, and its conduction-band bottom 0.20 eV above r²SCAN's, whose gap is 3.32 eV with the supercell's settings. These values leave out spin–orbit coupling, which narrows the ground state's gap by 0.31 eV. Unless it is said below, a deep level stays put while those edges move, so its depth changes by that edge's shift.", "The formation energies and levels are from single points in our DFT code with r²SCAN, at the same k-point, on the structures that VASP relaxed: the perfect cell's and the defect's at charges of +1, 0 and −1. The elements' energies are our DFT code's too, as the chemical potentials are. The structures, the spins, the orbitals that decide which states count and the relaxation that follows a capture are VASP's. So are r²SCAN's own gap and band edges above, and the energy by which the perfect crystal traps a carrier, which therefore compares only roughly with the energies here.", "The level (+1/−1) takes more than one electron at once (negative U), and there the charge 0 lies 0.35 eV higher.", "At a charge of −1, it has 4 O at 2.12 to 2.78 Å, where Bi had 4 O at 2.14 to 2.59 Å. At a charge of +1, it has 5 O at 2.02 to 2.19 Å, where Bi had 4 O at 2.14 to 2.59 Å, and 2 O atoms have moved 0.8 Å towards the defect's site.", "These energies put the crystal 31 meV per atom above its competing phases of other formulas, so it is taken as level with them, which narrows the chemical potentials' range or fixes them.", "At a charge of 0 the defect can capture an electron from the conduction-band bottom, which frees 2.07 eV. The atoms then move, by 4.8 amu^½ Å in mass-weighted distance, and give 1.26 eV to phonons, so the emission peaks at 0.81 eV. Of that relaxation, 0.35 eV is the correction for the cell's size, mostly for the ions' polarisation beyond it. The motion and its forces are only those within the cell. By the forces that set off that motion, the phonons' mean energy is 45 meV, and so the Huang–Rhys factor is 28. That makes the band 0.56 eV wide at half its height in the cold, and 0.67 eV at 300 K. The two states' parabolas cross 0.13 eV up, which is the classical barrier to capture without light. Any error in HSE06's gap passes into these energies. This capture is at the level (0/−1), 2.03 eV above the valence-band top and 2.07 eV below the conduction-band bottom. That isn't among the levels above, since the state at a charge of 0 misses being stable by 0.35 eV where it comes nearest. In that state, with one unpaired electron and 58% of the atoms' spin on one Sn and one O, it has 4 O at 2.06 to 2.26 Å, where Bi had 4 O at 2.14 to 2.59 Å. Stiff modes rule the phonons' mean energy, so the Huang–Rhys factor is a lower bound. The electron is taken from its band's edge, though by this method it first traps itself in this crystal, by 0.43 eV, which would lower the zero-phonon line by as much. In our tests in GaN, this method's emission peaks were 0.15 to 0.9 eV too low.", "O₂ is taken as no richer than at 1000 K and 1 bar, and all else is at 0 K. With the Fermi level less than 0.63 eV above the valence-band top its energy is below zero, so it would form until it had pushed the Fermi level back.", "The remaining notes are on the crystal's structure and ground state.", "The crystal's relaxation began in space group Cc with 20 atoms in the primitive cell, and ended within 0.03 Å of the higher symmetry of space group C2/c.", "Without spin–orbit coupling, a wide gap in r²SCAN of an oxide of Bi is typically within about 10% of the measured edge of absorption."]}, "run_times": {"this_property": ["Our DFT code, r²SCAN single point (20 atoms, 32 k-points): 19 s on 4 vCPUs (Intel Xeon).", "Our DFT code, r²SCAN single point (20 atoms, 120 k-points): 14 s on 16 vCPUs (AMD EPYC).", "Our DFT code, HSE06 single point with band energies (20 atoms, 18 k-points, bands at 4 k-points): 99 s on 16 vCPUs (AMD EPYC).", "Our DFT code, r²SCAN single point with band energies (20 atoms, 64 k-points, bands at 4 k-points): 33 s on 4 vCPUs (Intel Xeon).", "Our DFT code, r²SCAN DFPT Γ-point phonons, permittivity and Born charges with their ground state (20 atoms, 32 k-points, further k-points of its own for the field's response): 71 s on 16 vCPUs (AMD EPYC).", "Our DFT code, r²SCAN DFPT Γ-point phonons with their ground state (20 atoms, 108 k-points): 2.6 min on 16 vCPUs (AMD EPYC).", "pydefect, finite-size charge corrections, 11 runs: 2 to 3 s each on 4 vCPUs, summing to 23 s.", "Our DFT code, r²SCAN single point, 4 runs (60 atoms, 1 k-point): from 25 s (charged cell) to 74 s (spin-polarised) on 4 vCPUs (Intel Xeon), summing to 2.5 min.", "Its runs, timed or not, include those on the perfect crystal, and any on an element, but not those behind its hull of competing phases."]}}